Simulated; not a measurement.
{"formula": "RbCdBr3", "space_group": "Pnma", "property": "refractive index and optical absorption", "method": {"name": "r²SCAN+rVV10 by independent particles, moved to HSE06's gap, without excitons, local fields, phonons or spin–orbit coupling", "program": "dft", "known_error": "In our tests on 54 crystals with direct gaps over 1.2 eV, it missed the refractive index measured below the gap by 3% on average, while Abbe numbers were about a quarter too high, and absorption near the edge was often only half the measured."}, "notes": ["The onsets rest on HSE06's gap, which is too narrow in such halides, and leave out excitons, which lower a real edge and so take back part of that error. In our tests on five, that gap lay from 1.5 eV under the measured edge of absorption to 0.3 above it.", "The remaining notes are on the crystal's structure and ground state.", "The gap of a halide in r²SCAN+rVV10 is typically 25 to 35% too narrow, by our tests."], "caution": "Some of these results are doubtful; see the notes after them.", "structure": {"cell": {"a": 9.397, "b": 4.197, "c": 15.585}, "sites": [["Rb", "4c", 0.0719, 0.25, 0.1733], ["Cd", "4c", 0.3358, 0.25, 0.9433], ["Br", "4c", 0.2133, 0.25, 0.7893], ["Br", "4c", 0.3324, 0.25, 0.5047], ["Br", "4c", 0.4722, 0.25, 0.1031]], "relaxed_in": "r²SCAN+rVV10", "starting_structure": "a calculated one from the Materials Project"}, "values": {"refractive_index_at_long_wavelengths": 1.87, "electronic_permittivity": 3.5, "refractive_index_at_589_nm": 1.92, "refractive_index_at_589_nm_by_polarisation": {"along a": 1.91, "along b": 1.92, "along c": 1.92}, "birefringence_at_long_wavelengths": 0.015, "birefringence_at_589_nm": 0.016, "abbe_number": 28, "onset_of_direct_absorption_at_1_per_μm_eV": 4.25, "onset_above_band_gap_eV": 0.16, "onset_of_direct_absorption_at_10_per_μm_eV": 5.05, "direct_absorption_at_589_nm_per_μm": 0, "efficiency_of_an_ideal_solar_cell_0.5_μm_thick_by_direct_absorption_percent": 0.0}, "ground_state": {"method": "r²SCAN+rVV10", "program": "dft", "energy_above_hull_meV_per_atom": 0, "magnetic_order": "none"}, "notes_on_the_results": {"notes": ["Every transition is moved up by 0.66 eV, which makes the least direct gap 4.21 eV, as in HSE06. The band gap in HSE06 is 4.09 eV, and without phonons nothing is absorbed between the two.", "The transition across r²SCAN+rVV10's least direct gap, at Γ, is allowed: its Kane energy 2|p|²/m is 1.27 eV, as a mean over polarisations (0.00 along a, 3.8 along b and 0.00 along c). Another strong transition lies only 0.04 eV higher, and isn't counted.", "Some polarisation reaches 1 per μm at 4.23 eV, and at 4.52 eV all of them do, a spread of 0.29 eV. By axis, it is first reached at 4.24 eV along a, 4.23 eV along b and 4.52 eV along c.", "Up to 11 eV, the mean ε₂, smoothed, has peaks of 6.0 at 7.6 eV and 4.2 at 10.5 eV.", "Spin–orbit coupling, which is left out, narrows the band gap by 0.07 eV, and may move the onsets by as much.", "The remaining notes are on the crystal's structure and ground state.", "Learned potentials relaxed some other structures of this formula and put them higher, and DFT didn't calculate them, so one may still be lower."]}, "run_times": {"this_property": ["HSE06 single point with band energies (20 atoms, 10 k-points, bands at 8 k-points): 45 s on 16 vCPUs (AMD EPYC).", "r²SCAN+rVV10 single point with independent-particle optics, 2 runs (20 atoms, 36 k-points): 52 s (1 k-point for the optics, 52 empty bands) and 15 min (107 empty bands) on 4 vCPUs (AMD EPYC).", "Together these used 74 vCPU-minutes."]}}